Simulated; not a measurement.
{"formula": "PbZnIn2Br6", "space_group": "R-3", "property": "Bader charges", "method": {"name": "r²SCAN+rVV10, with Bader's analysis of the density", "program": "our DFT code", "known_error": "In our tests on over 100 crystals, our DFT code's and VASP's mean charges of an element differed by 0.01 e in the median, and by about 0.3 e at most, in perchlorates, where our DFT code's match a calculation with all the electrons."}, "notes": ["A Bader charge is not an oxidation state: in a salt it's usually smaller, and in an alloy it also counts how the atoms share the space.", "Our own script averages the atoms' charges, and gives any maximum of the density on a bond between two like atoms of a non-metal or metalloid to those atoms.", "The values leave out spin–orbit coupling.", "The remaining notes are on the crystal's structure and ground state.", "Without spin–orbit coupling, the gap in r²SCAN+rVV10 of a halide of Tl or Pb is typically about 10% too narrow.", "With spin–orbit coupling a gap in r²SCAN+rVV10 is usually too narrow, so it needn't be nearer the real one than the gap without."], "caution": "The crystal's structure or ground state is in some doubt; see the notes after the results.", "structure": {"cell": {"a": 7.889, "c": 17.764}, "sites": [["Pb", "3a", 0, 0, 0], ["Zn", "3b", 0, 0, 0.5], ["In", "6c", 0, 0, 0.2719], ["Br", "18f", 0.0367, 0.4354, 0.2508]], "relaxed_in": "r²SCAN+rVV10", "starting_structure": "a calculated one from the Alexandria database"}, "values": {"mean_charges_e": {"Pb": 1.21, "Zn": 1.1, "In": 0.75, "Br": -0.64}, "mean_basin_volumes_Å3": {"Pb": 25.2, "Zn": 11.4, "In": 33.3, "Br": 36.0}}, "ground_state": {"method": "r²SCAN+rVV10", "program": "our DFT code", "energy_above_hull_meV_per_atom": 78, "magnetic_order": "none"}, "notes_on_the_results": {"notes": ["The remaining notes are on the crystal's structure and ground state.", "The crystal's relaxation moved far from the starting structure.", "The crystal's relaxation began in space group R3 with 10 atoms in the primitive cell, and ended within 0.03 Å of the higher symmetry of space group R-3."]}, "run_times": {"this_property": ["Our DFT code, r²SCAN+rVV10 single point with Bader charges (10 atoms, 5×5×5 k-mesh): 38 s on 4 vCPUs (Intel Xeon)."]}}